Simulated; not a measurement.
{"formula": "LiV3O8", "space_group": "P2_1/m", "property": "the optical frequencies, with the atoms that move in each", "method": {"name": "lattice dynamics at Γ, starting from the crystal as relaxed in vdW-DF-cx", "program": "VASP 6.6.1", "run_in": "vdW-DF-cx", "as_run": ["VASP calculated the vibrations at Γ from displacements in vdW-DF-cx, for the relaxed crystal."], "in_general": "The harmonic frequencies at the zone centre of the primitive cell are calculated in the ground state's own method and magnetic order, for a metal or an insulator. They leave out the longitudinal shift, anharmonicity and the rest of the zone, so they can't show that a crystal is stable. Against 15 or more crystals' measurements, r²SCAN's and HSE06's highest frequency was typically 2 or 3% off, more if soft. Our DFT code gives the force constants, or VASP the forces on displaced atoms, from which our own scripts take them. The scripts impose the crystal's symmetry and the acoustic sum rule, and find the modes."}, "notes": ["VASP calculated the vibrations at Γ from displacements in vdW-DF-cx, for the relaxed crystal."], "values": {"lowest_optical_vibration_at_Γ_in_cm⁻¹": 51, "highest_vibration_at_Γ_without_the_longitudinal_shift_in_cm⁻¹": 1034}, "structure": {"cell": {"a": 6.703, "b": 3.555, "c": 11.723, "beta": 104.68}, "sites": [["Li", "2e", 0.1846, 0.25, 0.1816], ["V", "2e", 0.6955, 0.25, 0.0393], ["V", "2e", 0.7309, 0.25, 0.3068], ["V", "2e", 0.8706, 0.25, 0.58], ["O", "2e", 0.0515, 0.25, 0.4298], ["O", "2e", 0.1815, 0.25, 0.6753], ["O", "2e", 0.3932, 0.25, 0.9576], ["O", "2e", 0.5043, 0.25, 0.2184], ["O", "2e", 0.6681, 0.25, 0.4507], ["O", "2e", 0.7653, 0.25, 0.6891], ["O", "2e", 0.8227, 0.25, 0.9389], ["O", "2e", 0.8753, 0.25, 0.1746]], "relaxed_in": "vdW-DF-cx", "starting_structure": "a calculated one from the Materials Project"}, "notes_on_the_results": {"notes": ["Optical vibrations at Γ in cm⁻¹, each with the element that has the largest share of its kinetic energy: 51 (80% V), 68 (63% V), 74 (55% O), 82 (50% V), 85 (98% Li), 89 (78% Li), 95 (65% V), 122 (62% V), 140 (74% V), 144 (49% O), 152 (53% V), 170 (66% V), 187 (40% O), 192 (62% Li), 195 (60% Li), 205 (83% O), 212 (53% O), 215 (60% O), 217 (58% O), 228 (64% O), 235 (82% O), 236 (87% O), 236 (94% O), 240 (74% O), 254 (81% O), 256 (65% O), 257 (81% O), 263 (88% O), 267 (69% O), 275 (71% O), 277 (76% O), 279 (78% O), 305 (83% O), 307 (92% O), 307 (92% O), 309 (71% O), 314 (91% O), 318 (76% O), 335 (54% O), 362 (73% Li), 368 (58% O), 380 (78% O), 389 (47% O), 438 (85% O), 451 (90% O), 461 (94% O), 468 (90% O), 471 (89% O), 499 (86% O), 507 (95% O), 513 (84% O), 519 (84% O), 531 (98% O), 558 (77% O), 585 (69% O), 618 (67% O), 620 (98% O), 658 (98% O), 710 (87% O), 714 (81% O), 723 (97% O), 791 (75% O), 810 (82% O), 956 (76% O), 969 (76% O), 983 (75% O), 991 (75% O), 1022 (74% O), 1034 (74% O). In a polar crystal these are the transverse frequencies.", "Each element's frequency in cm⁻¹, if one of its atoms moved in every primitive cell, all in step, with the other atoms held, as a root mean square over sites and directions: Li 256, V 406 and O 503. That leaves out the forces between an atom and its own copies, the nearest 3.6 Å away, so an atom that moved alone could be far faster. The root mean square of all the frequencies at Γ, with the three acoustic ones as zero, is 464 cm⁻¹."]}, "run_times": {"this_calculation": ["VASP, vdW-DF-cx forces in one displaced cell for Γ phonons, 48 runs (24 atoms, 60 k-points): 3.5 to 8.7 min each on 16 vCPUs, summing to 4.8 h."]}}